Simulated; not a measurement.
{"step": "SiH3Cl* → SiH2Cl* + H*", "covered_by": "N(CH3)2*, 6 in the cell, or 3.9 a nm²", "face": "TaSi₂(10-12)", "about": "Part of a network of reactions for the thermal atomic layer deposition of TaSi2 on itself. The slab was cut from the crystal at rev-vdW-DF2's lattice (a = 4.800, c = 6.586 Å), and is 7.6 Å thick, with its lowest 52% of atoms held and Si outermost. In rev-vdW-DF2 it had the lowest surface energy of 24 endings of 6 low-index faces that aren't polar, each in its smallest cell, at chemical potentials midway between those of the film's equilibria with its two neighbouring solids. In rev-vdW-DF2's tests of this slab with Cl, CO and an adatom, a finer k-mesh than the energies' moved an energy of adsorption by up to 0.009 eV (0.6%), a wider cell (where the site was the same) by 0.01 eV (0.7%), and more held layers by 0.06 eV (3.8%), where the percentages are of those energies' mean size.", "method": "Plane-wave PAW DFT in our DFT code. rev-vdW-DF2 made the structures and vibrations, from starts that learned potentials proposed, and r²SCAN+rVV10, optB88-vdW and RPBE are single points on those structures. optB88-vdW is close kin to rev-vdW-DF2, so their agreement shows little. RPBE has no dispersion, so it binds large fragments too weakly, to the slab and to each other. A star marks what is adsorbed. Energies are electronic, with no zero-point energy unless they say so. PET-MAD ran with D3 dispersion. The slab is Ta27Si60, with its lowest 45 atoms held, in a cell of 1.53 nm² by 25 Å, with a dipole correction. Its k-mesh is 2×2 shifted for structures and 3×3 shifted for energies, which are extrapolated from a Gaussian smearing of 0.2 eV. Each energy had a search for lower electronic states. rev-vdW-DF2's also tested for a magnet, and the other methods have spin only where it found one. In a bond or a structure the slab's atoms are marked (s) and the layer's (l), and z is from the slab's highest atom under the layer alone. Atoms count as bonded within 1.22 times the sum of their covalent radii plus 0.1 Å, and hollows of different stacking aren't told apart. Wavenumbers are with the slab held still, so by the reduced mass the stretch of a bond to one of its atoms is too low, by up to about half where that atom is much the lighter. The layer is held still too, so the stretch of a heavy atom's bond to one of its light atoms can be several times too low. The layer's copies are spectators, and whatever the equation names is added to them. Every structure has that same count, which stay whole on the slab but are arranged anew, and its energy is taken against the layer alone, as its own search arranged it, which needn't be the lowest way. What is added can squeeze the spectators into the rest of a small cell, which can cost more than on a wide face at this coverage. Only a metal atom that is added, bare or in a complex, may bond to spectators, and not if one of its ligands is their like. Any other bond to one counts as another species, and so as another step. Whether such a layer would form, or last at a process's temperature, isn't tested here. Each reactant and product is at its lowest found, in a cell of its own with the whole layer. But SiH3Cl* was sought by landing the free molecule, so a lower form may lie behind a barrier. A path may pass through such a form, and the values still count from the given one.", "the_layer_alone_in_rev-vdW-DF2": {"copies_by_their_bonds": {"N to 1 Si and 1 Ta": 3, "N to 1 Si": 3}}, "search": "The learned potential PET-MAD began 18 scans and 40 guesses with the bonds half made, tried tops in 64 further arrangements of the spectators, and refined the lowest. DFT tried 4 of its lowest paths, and a lower one may exist. Moves between sites, of the spectators too, are taken to be faster than the step.", "known_errors": ["Against 15 barriers of small molecules on Ru, Rh, Ir and NiAl, derived from measurements (three are those of functionals that match molecular beams, one of them RPBE), the mean absolute error was 0.41 eV (46% of the mean size) in rev-vdW-DF2, 0.50 (55%) in r²SCAN+rVV10, 0.35 (39%) in optB88-vdW and 0.16 (18%) in RPBE. On average rev-vdW-DF2 put the 7 from the gas 0.56 eV (77%) too low, the 5 splittings on the surface 0.29 eV (31%) too low and the 3 recombinations 0.28 eV (22%) too high. In rev-vdW-DF2, 29 differences between them of over 0.2 eV (0.87 on average) were 58% off, and 86% had the right sign. So rev-vdW-DF2 missed our pass mark (0.2 eV and 25%, with differences under 50% off and 85% right in sign). RPBE met it. Trends between faces are barely tested. No measured case had a halogen, a precursor or a large ligand, or was on Mo or a silicide.", "That check is of clean faces. Among spectators only two values were checked, water's binding among O on Ru and CO's barrier to burning among O on Rh (with 0.44 of a layer, against the measured 0.5), and the mean absolute error was 0.18 eV (20% of the mean size) in rev-vdW-DF2, 0.33 (37%) in r²SCAN+rVV10, 0.18 (21%) in optB88-vdW and 0.27 (30%) in RPBE. These are too few for a pass.", "A lower arrangement may exist. A fragment that is no step's reactant has seldom had such a start.", "Of 161 random states and tops on covered faces, a search twice as long from another seed found one lower by over 0.1 eV for 29 (18%), by 1.12 eV at most, and only a higher one for 25. It found one for 1 of the 2 that had none.", "In 14 random cases with no spin in the narrower cells, VASP's r²SCAN+rVV10 gave the saddles' heights over their two ends within 0.008 eV of this program's on average (1.0% of their mean size), and 0.04 eV at worst."], "outcome": "The top is a saddle that was converged on DFT's forces, with a negative curvature along its mode. DFT relaxations from its two sides gave the structures before and after it. Those could stop at 0.05 eV/Å, so either may be a shelf and no true minimum.", "top_above_the_reactants_eV": {"covered": {"r²SCAN+rVV10": 0.19, "optB88-vdW": 0.32, "RPBE": 0.62}, "clean": {"rev-vdW-DF2": 0.04, "r²SCAN+rVV10": 0.05, "optB88-vdW": 0.05, "RPBE": 0.05}}, "top_above_the_free_molecule_eV": {"covered": {"r²SCAN+rVV10": -0.14, "optB88-vdW": -0.1, "RPBE": 0.83, "signs": "differ, but only by RPBE's"}, "clean": {"rev-vdW-DF2": -0.92, "r²SCAN+rVV10": -0.98, "optB88-vdW": -0.75, "RPBE": -0.15}}, "top_above_the_products_eV": {"covered": {"r²SCAN+rVV10": 0.71, "optB88-vdW": 0.64, "RPBE": 0.44}, "clean": {"rev-vdW-DF2": 0.45, "r²SCAN+rVV10": 0.55, "optB88-vdW": 0.37, "RPBE": 0.38}}, "reaction_energy_eV": {"covered": {"rev-vdW-DF2": -0.48, "r²SCAN+rVV10": -0.52, "optB88-vdW": -0.31, "RPBE": 0.17, "range": "0.69 eV, 186% of their mean size (0.21 eV without RPBE)", "signs": "differ, but only by RPBE's"}, "clean": {"rev-vdW-DF2": -0.41, "r²SCAN+rVV10": -0.5, "optB88-vdW": -0.32, "RPBE": -0.33}}, "rise_of_the_top_from_the_clean_face_eV": {"r²SCAN+rVV10": 0.84, "optB88-vdW": 0.66, "RPBE": 0.98, "signs": "agree"}, "rates": {"about": "By transition-state theory, at kT/h over the highest in free energy of the top and the two sides, with no tunnelling, diffusion or count of equivalent paths. Where two fragments meet, a constant is per site, and is to be multiplied by both coverages. The adsorbate's atoms vibrate harmonically on a rigid slab, with imaginary modes and those under 50 cm⁻¹ raised to that, which understates the entropy of what is loosely bound. They leave out the layer's own vibrations and the entropy of its arrangements.", "°C": [200, 300, 400], "forward": {"rev-vdW-DF2_zero_point_change_to_the_top_eV": -0.08, "rev-vdW-DF2_prefactor_over_the_top_at_300_°C_per_s": "7.5e+10", "log10_rate_constant_per_s": {"rev-vdW-DF2": [10.3, 10.4, 10.5], "r²SCAN+rVV10": [9.7, 9.9, 10.0], "optB88-vdW": [8.3, 8.7, 9.1], "RPBE": [5.2, 6.2, 6.9], "range": [5.1, 4.2, 3.6], "range_without_RPBE": [2.0, 1.7, 1.4]}}, "backward": {"rev-vdW-DF2_zero_point_change_to_the_top_eV": -0.03, "rev-vdW-DF2_prefactor_over_the_top_at_300_°C_per_s": "3.3e+12", "log10_rate_constant_per_s": {"rev-vdW-DF2": [6.2, 7.4, 8.2], "r²SCAN+rVV10": [5.2, 6.5, 7.4], "optB88-vdW": [5.9, 7.1, 8.0], "RPBE": [8.0, 8.8, 9.4], "range": [2.8, 2.3, 2.0], "range_without_RPBE": [1.0, 0.9, 0.8]}}, "from_the_gas": {"about": "Of an ideal gas that is trapped at every collision, and then either leaves or takes this step, on 15 sites a nm². It assumes a free way to where the path begins, which may be a ready hole in the layer, so the real chance may be orders of magnitude lower.", "collisions_per_site_and_s_at_10_Pa": [9900.0, 9000.0, 8300.0], "log10_chance_per_collision_if_the_way_in_is_free": {"rev-vdW-DF2": [-2.0, -2.3, -2.5], "r²SCAN+rVV10": [-2.4, -2.7, -2.8], "optB88-vdW": [-3.0, -3.1, -3.1], "RPBE": [-12.9, -11.3, -10.1], "range": [10.9, 9.0, 7.6], "range_without_RPBE": [1.0, 0.8, 0.6]}}}, "in_rev-vdW-DF2": {"apart": {"SiH3Cl*": "it lies clear of the slab", "H*": "H to 2 Ta", "SiH2Cl*": "Si to 1 Si and 2 Ta; H to 1 Ta"}, "along_the_path": {"before": {"eV_against_the_top_on_the_structures_mesh": -0.11, "parting_Si1–H2_Å": 1.68, "bonded": "Si to 1 Si and 2 Ta; H to 1 Ta (×2)"}, "top": {"eV_against_the_top_on_the_structures_mesh": 0.0, "parting_Si1–H2_Å": 2.37, "bonded": "Si to 1 Si and 2 Ta; H to 1 Ta (×2)"}, "after": {"eV_against_the_top_on_the_structures_mesh": -0.01, "parting_Si1–H2_Å": 2.64, "bonded": "Si to 1 Si and 2 Ta; H to 1 Ta (×2)"}}, "at_the_top": {"bonds_to_the_slab_Å": {"Si1–Ta(s)": [2.6, 2.77], "Si1–Si(s)": [2.6], "H2–Ta(s)": [1.8], "H3–Ta(s)": [1.9]}, "own_bonds_Å": {"Si1–H3": 1.69, "Si1–H4": 1.5, "Si1–Cl5": 2.18}, "bader_charge_e": -0.93, "bader_charges_e": {"Si1": 1.44, "H2": -0.38, "H3": -0.59, "H4": -0.64, "Cl5": -0.75}, "work_function_eV": {"the_layer_alone": 3.4, "with_it": 3.74}, "wavenumbers_cm-1": "75 90 132 168 205 263 404 496 508 651 797 1215 1475 1783 2060", "to_the_nearest_spectators_Å": ["H3–H(l) 1.93", "H2–C(l) 2.46", "Cl5–H(l) 2.66"], "structure_Å": "Si1 0.00 0.00 0.95; H2 -0.68 2.12 0.14; H3 0.99 -1.37 0.94; H4 0.88 0.65 1.99; Cl5 -1.48 -0.64 2.42; Ta(s) -0.30 1.19 -1.35; Ta(s) 1.14 -1.67 -0.94; Si(s) 2.13 0.77 -0.34; H(l) 1.84 -2.28 2.41; C(l) -0.62 3.63 2.08; H(l) -2.38 -3.10 2.84"}}, "notes": ["SiH3Cl* is bound differently on the clean face (Si to 1 Si and 2 Ta; H to 1 Ta (×2)), so the two faces' values are of unlike states.", "In RPBE the reactant lies above the free molecule at this structure, so barriers and rates from that state mean little there."], "doubts": ["The barrier to getting through the layer from the gas has no estimate here, and may be what limits this step.", "Some of these results are doubtful; see the notes after them."], "notes_on_the_results": {"doubts": ["SiH3Cl* has a pose 0.19 eV lower in rev-vdW-DF2 that counts as broken, though its Si–H distance is only 1.92 Å, so its energy depends on where a bond is taken to end.", "In rev-vdW-DF2 2 of 4 starts of SiH3Cl* didn't stay as they were. The lowest of those became SiH2Cl* + H*, 0.27 eV below the given state, which may be short-lived.", "On PET-MAD 7 of 40 starts of SiH3Cl* on the clean face broke up, so it may split as it lands. Its state is only the lowest that stayed whole.", "H*, with the layer, moves an atom of the slab by about 1.41 Å, so it doesn't simply lie on the face as that was cut.", "On a rigid slab the saddle has no imaginary mode, so its lowest one is left out of the rates."]}, "run_times": ["a search for a fragment's layers with the learned potential PET-MAD (195 atoms): 5,855 s on 16 vCPUs (Intel Xeon).", "anneals by molecular dynamics, and relaxations with a learned potential, and not DFT (141 atoms): 106 s on one shared H100.", "relaxations with a learned potential, and not DFT (141 atoms): 1 s on one shared H100.", "rev-vdW-DF2 relaxation of a slab in our DFT code, 5 runs (141 atoms): 194 to 411 s each on 16 vCPUs (AMD EPYC, Intel Xeon).", "rev-vdW-DF2 single point on a slab in our DFT code, with a search for lower electronic states, 3 runs (141 to 146 atoms): 39 to 672 s each on 16 vCPUs (AMD EPYC).", "a search for a fragment's poses with the learned potential PET-MAD (92 atoms): 499 s on 16 vCPUs (AMD EPYC).", "a search for a step's saddles with the learned potential PET-MAD, 2 runs (92 to 146 atoms): 493 to 1,699 s each on 16 vCPUs (AMD EPYC, Intel Xeon).", "a search for a fragment's poses among spectators with the learned potential PET-MAD (146 atoms): 1,640 s on 16 vCPUs (Intel Xeon).", "rev-vdW-DF2 search for a saddle and its ends in our DFT code, with the learned potential PET-MAD choosing the steps (146 atoms): 4,246 s on 16 vCPUs (Intel Xeon).", "r²SCAN+rVV10 single point on a slab in our DFT code, with a search for lower electronic states, 2 runs (141 to 146 atoms): 370 to 695 s each on 16 vCPUs (AMD EPYC, Intel Xeon).", "optB88-vdW single point on a slab in our DFT code, with a search for lower electronic states, 2 runs (141 to 146 atoms): 107 to 185 s each on 16 vCPUs (AMD EPYC, Intel Xeon).", "RPBE single point on a slab in our DFT code, with a search for lower electronic states, 2 runs (141 to 146 atoms): 57 to 116 s each on 16 vCPUs (AMD EPYC).", "rev-vdW-DF2 force constants of an adsorbate by finite differences in our DFT code (146 atoms): 1,122 s on 16 vCPUs (Intel Xeon)."]}